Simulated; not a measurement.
{"material": "A free film of polar orthorhombic (Pca2₁) ZrO2 with (100) faces, 6 layers of cations thick, at its crystal's own lattice, with 1 × (O added as a peroxide) on each face of the cell", "series": ["A free film of polar orthorhombic (Pca2₁) ZrO2 with (100) faces, 6 layers of cations thick, at its crystal's own lattice, with both faces ended alike. What changes is the ending.", "A free film of a compound in the phase polar orthorhombic (Pca2₁) with (100) faces, 6 layers of cations thick, at its crystal's own lattice, with 1 × (O added as a peroxide) on each face of the cell. What changes is the compound.", "A free film of ZrO2 with faces that come from the fluorite cube's {100}, 6 layers of cations thick, at its crystal's own lattice, with 1 × (O added as a peroxide) on each face of the cell. What changes is the phase and its face.", "A free film of polar orthorhombic (Pca2₁) ZrO2 with (100) faces, 6 layers of cations thick, at its crystal's own lattice, with n × (O added as a peroxide) on each face of the cell. What changes is the number n."], "method": "Plane-wave PAW DFT in VASP 6.6.1, with static nuclei and a 600 eV cutoff, on a neutral periodic film of Zr12O26 with 14 Å of vacuum and a dipole correction. It was cut from the crystal's r²SCAN+rVV10 structure (indexed on a cell of 5.273, 5.062 and 5.085 Å at 90.0°, 90.0° and 90.0°), with a face of 5.062 × 5.085 Å at 90.0°. Energies are on a 2×2 k-mesh that is shifted off Γ. Levels are on a 2×2 one with Γ, which can miss a band's edge, and so are HSE06's energies, as differences from r²SCAN+rVV10's. One-shot HSE06 is HSE06's energy and levels on r²SCAN+rVV10's orbitals, without self-consistency. There is no vibrational energy, substrate or electrode. The learned potential PET-MAD, with an electrostatic term of ours, relaxed 369 arrangements of a face on 1 cut of the crystal, with the inside held, and then 34 whole films. With its steps, r²SCAN+rVV10 relaxed 2 structures, and this is the lowest that keeps the phase. The others ended -0.09 eV from it. No larger cell was searched, and no other phase unless the film fell into it. Every atom was free, with no symmetry. The other functionals' values are single points on that structure and on its crystal's. By our own marks, a film keeps its phase if at most a twentieth of its middle layers' bonds break, as few are new, and as vectors they lie within 0.35 Å of the crystal's on average. A bond that moves by over 1.2 Å counts as broken.", "known_errors": ["We have no measured energy for this sort of ending.", "The crystals' ionisation energies in HSE06, one-shot or self-consistent, against 9 from photoemission on oxides and GaN: 7% off on average (our mark is 10%), and 3 are too large in size; the changes between them are 71% off (mark 50%), and 24 of 27 go the right way. This missed our marks.", "A search with twice the effort, from another seed, found a lower form, by over 0.02 J/m², in 3 of 34 films with an ending or moved ions that keep their phase. The largest gain was 0.09 J/m², or 8% of their mean surface energy.", "The records give the forms so found, but a film with no such start may have missed as much.", "In PBEsol, Quantum ESPRESSO's energies for each area differ from VASP's by 1.1% on average, in 82 of our bare films.", "On average over the 319 of our bare ZrO2 films that had both, one-shot HSE06 differs from self-consistent HSE06 by 0.2% in the energy for each area, +0.05 eV (+0.6%) in the ionisation energy and +0.12 eV (+2.4%) in the gap."], "doubts": ["Some of these results are doubtful; see the notes after them."], "thickness_at_the_crystal's_density_nm": 1.58, "r²SCAN+rVV10_phase": "Of the 42 bonds that its middle has as cut, it has broken 0, and it has made 0 new. As vectors they lie 0.13 Å from the crystal's. The coordination there is 6.5. So it keeps its phase. It is only metastable, as another film that was found lies 0.09 eV a cell (8 meV per cation) lower in r²SCAN+rVV10, at the same lattice. Of the 42 bonds that that one's middle has as cut, it has broken 0, and it has made 6 new. As vectors they lie 0.49 Å from the crystal's. The coordination there is 6.4. So it has left its phase, as it was cut. Of the compound's crystals that we calculated, each turned and strained to fit, the nearest to its middle is tetragonal (P4₂/nmc), with the atoms a root-mean-square 0.02 Å off, and the next is cubic P-43m (the rhombohedral R3m phase before any strain), at 0.18 Å.", "energies": {"about": "The film's energy over that of its crystal and the gases, for the area of its two faces, so it's their mean. The cell takes up 1 O2, as free molecules at 0 K.", "surface_energy_J_per_m2": {"r²SCAN+rVV10": 1.728, "r²SCAN": 1.544, "PBEsol": 1.396, "LDA": 1.478, "one-shot HSE06": 1.518, "HSE06": 1.51, "spread_as_percent_of_the_main_value": 19}, "the_compound's_usual_phase": "monoclinic (P2₁/c)", "the_film's_energy_over_that_phase's_crystal_and_the_gases_meV_per_cation": {"r²SCAN+rVV10": 497.5, "r²SCAN": 463.5, "PBEsol": 426.2, "LDA": 435.8, "one-shot HSE06": 468.7, "HSE06": 467.0}, "its_own_crystal's_part_of_that_meV_per_cation": {"r²SCAN+rVV10": 34.8, "r²SCAN": 50.0, "PBEsol": 52.3, "LDA": 40.1, "one-shot HSE06": 62.4, "HSE06": 62.7}, "coverage": "3.89 × (O added as a peroxide) per nm²", "energy_of_the_change_from_the_bare_film_eV": {"for": "each (O added as a peroxide)", "r²SCAN+rVV10": -0.061, "r²SCAN": 0.064, "PBEsol": -0.097, "LDA": -0.417, "one-shot HSE06": 0.234, "HSE06": 0.22, "methods_agree_on_the_sign": "no"}}, "r²SCAN+rVV10_stress": {"about": "The film's stress beyond its crystal's, as the mean of its two faces. It's positive where a face would shrink, and x is along the cell's first axis.", "surface_stress_N_per_m": {"xx": 0.65, "yy": 0.81, "xy": -5.19}}, "r²SCAN+rVV10_polarisation": {"cations'_mean_shift_against_the_anions_along_x_y_and_the_normal_A": {"in_the_crystal": [0.0, -0.289, 0.0], "in_the_film's_middle": [0.008, -0.233, 0.0]}, "about_that_shift": "The film's is the crystal's, plus the mean change in each middle cation's offset from the centre of the 8 anions that are its nearest in the unstrained crystal.", "that_shift_in_the_middle_along_the_crystal's_as_percent_of_it": 81}, "levels_eV": {"the_top's_vacuum_over_the_bottom's": {"r²SCAN+rVV10": 0.0, "r²SCAN": 0.0, "PBEsol": 0.0, "LDA": 0.0, "HSE06": 0.0}, "about_the_edges": "Against the vacuum beside each face. The film's own edges are its last filled and first empty levels, wherever in the film they lie. The crystal's edges are those of the bulk, placed by the mean potential at the middle layers' cations, so they leave out surface states and confinement.", "the_film's_own_edges": {"r²SCAN+rVV10": {"top": {"ionisation_energy": 7.29, "electron_affinity": 3.25}, "bottom": {"ionisation_energy": 7.29, "electron_affinity": 3.25}, "gap": 4.04}, "one-shot HSE06": {"top": {"ionisation_energy": 8.19, "electron_affinity": 2.78}, "bottom": {"ionisation_energy": 8.19, "electron_affinity": 2.78}, "gap": 5.41}, "HSE06": {"top": {"ionisation_energy": 8.18, "electron_affinity": 2.88}, "bottom": {"ionisation_energy": 8.18, "electron_affinity": 2.88}, "gap": 5.3}}, "the_crystal's_edges": {"r²SCAN+rVV10": {"top": {"ionisation_energy": 7.69, "electron_affinity": 3.3}, "bottom": {"ionisation_energy": 7.69, "electron_affinity": 3.3}, "gap": 4.38}, "one-shot HSE06": {"top": {"ionisation_energy": 8.43, "electron_affinity": 2.82}, "bottom": {"ionisation_energy": 8.43, "electron_affinity": 2.82}, "gap": 5.61}, "HSE06": {"top": {"ionisation_energy": 8.45, "electron_affinity": 2.95}, "bottom": {"ionisation_energy": 8.45, "electron_affinity": 2.95}, "gap": 5.51}}, "change_in_the_crystal's_ionisation_energy_from_the_bare_film_as_the_faces'_mean": {"r²SCAN+rVV10": -0.09, "one-shot HSE06": -0.1, "HSE06": -0.09, "methods_agree_on_the_sign": "yes"}, "a_triplet's_energy_over_this_state_in_r²SCAN+rVV10": "about 4.1. "}, "r²SCAN+rVV10_structure": {"about": "Coordinations are Hoppe's effective ones, with their weighted bond lengths. An anion's charge is Bader's, with its hydrogens'. A face's anions are those down to 1.2 Å under its outer layer of cations.", "space_group_within_0.05_A": "Pc", "its_cut_leaves_two_like_faces": true, "the_crystal": {"coordination": 6.8, "bond_A": 2.148, "bader_charge_e": 2.68, "anions": ["4 O on 3 cations at 2.12 Å, -1.33 e", "4 O on 4 cations at 2.19 Å, -1.35 e"]}, "layers_of_cations_from_the_top": {"coordination": [5.9, 6.2, 6.5, 6.5, 6.2, 5.9], "bond_A": [2.11, 2.128, 2.135, 2.135, 2.128, 2.11], "bader_charge_e": [2.62, 2.68, 2.68, 2.68, 2.68, 2.62]}, "spacings_between_them_A": [2.641, 2.656, 2.65, 2.655, 2.641], "their_changes_from_the_crystal's_percent": [0.2, 0.7, 0.5, 0.7, 0.2], "each_face's_anions_and_any_foreign_ones_inside": {"top": ["1 O on 2 cations at 2.01 Å, -1.24 e", "1 O on 3 cations at 2.12 Å, -1.31 e", "1 O on 4 cations at 2.24 Å, -1.34 e", "2 O of a peroxide on 2 cations at 2.21 Å, -0.69 e"], "bottom": ["1 O on 2 cations at 2.01 Å, -1.24 e", "1 O on 3 cations at 2.12 Å, -1.31 e", "1 O on 4 cations at 2.23 Å, -1.34 e", "2 O of a peroxide on 2 cations at 2.21 Å, -0.69 e"]}, "cell_A": [[5.062, 0.0, 0.0], [0.0, 5.085, 0.0], [0.0, 0.0, 29.5]], "fractional_positions": {"O": "0.6055 0.0852 0.7622; 0.3958 0.8778 0.7605; 0.9980 0.5051 0.7527; 0.9835 0.0441 0.6947; 0.4780 0.4894 0.6890; 0.4961 0.9911 0.6721; 0.9537 0.5682 0.6620; 0.0588 0.0873 0.6077; 0.5275 0.5051 0.5969; 0.5323 0.0058 0.5836; 0.0555 0.5914 0.5713; 0.9438 0.0952 0.5189; 0.4705 0.5067 0.5058; 0.4705 0.0067 0.4942; 0.9437 0.5952 0.4811; 0.0554 0.0912 0.4286; 0.5321 0.5057 0.4164; 0.5274 0.0050 0.4031; 0.0587 0.5871 0.3923; 0.9536 0.0680 0.3380; 0.4959 0.4910 0.3279; 0.4778 0.9893 0.3110; 0.9833 0.5438 0.3053; 0.9976 0.0048 0.2473; 0.3954 0.3776 0.2396; 0.6051 0.5850 0.2378", "Zr": "0.2579 0.2429 0.7281; 0.7482 0.7509 0.7208; 0.7390 0.2478 0.6387; 0.2591 0.7553 0.6312; 0.2658 0.2531 0.5497; 0.7381 0.7535 0.5401; 0.7380 0.2535 0.4599; 0.2657 0.7530 0.4503; 0.2589 0.2551 0.3688; 0.7388 0.7477 0.3614; 0.7480 0.2507 0.2792; 0.2576 0.7427 0.2719"}}, "notes_on_the_results": {"doubts": ["The bare film that its change counts from is only metastable, 0.03 J/m² over one that has left the phase, in r²SCAN+rVV10.", "No barrier towards the lower film was calculated, so this one may only rest on a shoulder on the way there."]}, "run_times": ["a crystal's r²SCAN+rVV10 relaxation in VASP, with steps from PET-MAD, 10 runs (12 to 24 atoms): 274 to 1,537 s each on 16 vCPUs (AMD EPYC, Intel Xeon).", "a search of the faces with the learned potential PET-MAD, 5 runs (36 to 38 atoms): 136 to 219 s each on 16 vCPUs (AMD EPYC, Intel Xeon).", "a film's r²SCAN+rVV10 relaxation in VASP, with steps from PET-MAD, 4 runs (36 to 38 atoms): 494 to 1,897 s each on 16 vCPUs (AMD EPYC, Intel Xeon).", "relaxations with the learned potential PET-MAD, 3 runs (36 to 38 atoms): 32 to 49 s each on 8 vCPUs (AMD EPYC, Intel Xeon).", "a film's single points in VASP, in r²SCAN+rVV10, r²SCAN, PBEsol and the LDA, with Bader's charges by critic2, 2 runs (36 to 38 atoms): 513 to 1,023 s each on 16 vCPUs (Intel Xeon).", "a film's r²SCAN+rVV10 single point in VASP, as a triplet (38 atoms): 1,384 s on 16 vCPUs (AMD EPYC).", "a film's one-shot HSE06 single point in VASP, after one in r²SCAN+rVV10, 2 runs (36 to 38 atoms): 331 to 364 s each on 16 vCPUs (AMD EPYC).", "a film's HSE06 single point in VASP, after one in r²SCAN+rVV10, 2 runs (36 to 38 atoms): 1,577 to 2,186 s each on 32 vCPUs (AMD EPYC, Intel Xeon).", "a crystal's single points in VASP, in r²SCAN+rVV10, r²SCAN, PBEsol and the LDA, with Bader's charges by critic2 (12 atoms): 202 s on 8 vCPUs (AMD EPYC).", "a crystal's one-shot HSE06 single point in VASP, after one in r²SCAN+rVV10, 3 runs (12 atoms): 118 to 197 s each on 8 vCPUs (AMD EPYC).", "a crystal's HSE06 single point in VASP, after one in r²SCAN+rVV10 (12 atoms): 620 s on 16 vCPUs (AMD EPYC).", "a crystal's single points in VASP, in r²SCAN+rVV10, r²SCAN, PBEsol and the LDA, with Bader's charges by critic2, 2 runs (12 atoms): 179 to 240 s each on 16 vCPUs (AMD EPYC).", "a crystal's HSE06 single point in VASP, after one in r²SCAN+rVV10, 2 runs (12 atoms): 1,148 to 1,197 s each on 32 vCPUs (AMD EPYC).", "a crystal's r²SCAN+rVV10 relaxation in VASP, with steps from PET-MAD, 2 runs (12 atoms): 330 to 446 s each on 8 vCPUs (Intel Xeon).", "a molecule's r²SCAN+rVV10 relaxation in VASP, with steps from PET-MAD, and its single points in the other functionals (2 atoms): 832 s on 16 vCPUs (AMD EPYC)."]}